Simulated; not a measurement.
{"formula": "V3GeC", "space_group": "Cmcm", "property": "vacancy", "of": {"defect": "C vacancy", "charge": 0}, "method": {"name": "r²SCAN supercell, relaxed in a fixed cell", "program": "dft", "known_error": "In 25 pure metals the vacancy's energy was 0.3 eV from the measured one on average and up to 1.1 eV off; no alloy or metallic compound was checked, and of magnetic compounds only two oxides, whose O vacancies were 0.3 and 0.9 eV too high."}, "notes": ["It is in a supercell of 80 atoms that repeats every 9.9 Å.", "In the compound the chemical potential of C is at most its element's, and wherever it is lower, the vacancy costs less by as much."], "values": {"formation_energy_with_its_atom_put_in_its_element_eV": 1.85, "the_same_with_no_atom_moved_eV": 2.29, "element_as": "graphite (space group P6_3/mmc)", "change_of_net_moment_muB": 0.0}, "structure": {"cell": {"a": 3.058, "b": 9.949, "c": 7.819}, "sites": [["V", "4c", 0, 0.0413, 0.25], ["V", "8f", 0, 0.3702, 0.0484], ["Ge", "4c", 0, 0.7438, 0.25], ["C", "4a", 0, 0, 0]], "relaxed_in": "r²SCAN", "starting_structure": "a calculated one from the Materials Project"}, "ground_state": {"method": "r²SCAN", "program": "dft", "energy_above_hull_meV_per_atom": 0, "magnetic_order": "none"}, "notes_on_the_results": {"notes": ["Relaxing moves the nearest atoms: 6 V by between 0.27 Å inwards and 0.08 Å outwards. The only distance that shortens by 0.4 Å or more, to under 3.6 Å, is V–V, from 3.99 to 3.46 Å.", "A learned potential (PET-OMat) gave DFT its first guess, and found no other low minimum by pushing the atoms around this vacancy."]}, "run_times": {"this_property": ["The learned potential PET-OMat, relaxations of a supercell with a vacancy (79 atoms, 1 defect position): 40 s on 16 vCPUs (AMD EPYC).", "r²SCAN relaxation in a fixed cell, 2 runs (3×3×3 k-mesh, 5 steps): 51 s (80 atoms) and 71 s (79 atoms) on 16 vCPUs (Intel Xeon).", "r²SCAN single point, 3 runs (79 atoms): from 2.1 min to 4.7 min (both of those: 3×3×3 k-mesh, spin-polarised) on 16 vCPUs (Intel Xeon), summing to 9.2 min.", "r²SCAN single point (10 atoms, 1,200 k-points): 4 s on one H100 GPU.", "r²SCAN single point, 2 runs: 31 s (10 atoms, 216 k-points) and 75 s (79 atoms, 3×3×3 k-mesh) on 4 vCPUs (Intel Xeon).", "Together these used 3.3 vCPU-hours and 4 s of an H100.", "Its runs, timed or not, include those on the perfect crystal, but not any shared ones behind its element's energy."]}}